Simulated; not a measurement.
{"formula": "Na6CoCl8", "space_group": "R-3m", "property": "band gap", "method": {"name": "HSE06, without phonons or spin–orbit coupling", "program": "dft", "known_error": "In our tests on 44 magnetic insulators of 3d metals, HSE06 missed the measured gap, mostly an edge of absorption, by 0.7 eV on average, and was usually too wide."}, "notes": ["Whether the gap is direct is judged in the zone of the magnetic cell, which is twice as large as the crystal's primitive cell and folds its bands.", "Excitations within a partly filled d shell can absorb light far below this gap.", "The remaining notes are on the crystal's structure and ground state.", "r²SCAN+U can choose the wrong magnetic order, or give one to a crystal that really has none.", "With a U, an order of the d orbitals can distort a crystal far more than it really does."], "caution": "The crystal's structure or ground state is in some doubt; see the notes after the results.", "values": {"band_gap_eV": 4.62, "gap_type": "direct", "least_direct_gap_eV": 4.62, "sizes_of_the_largest_moments_within_atomic_spheres_μB": {"Co": 2.71}}, "structure": {"cell": {"a": 7.878, "c": 19.206}, "sites": [["Na", "9d", 0.5, 0, 0.5], ["Na", "9e", 0.5, 0, 0], ["Co", "3a", 0, 0, 0], ["Cl", "6c", 0, 0, 0.2499], ["Cl", "18h", 0.1497, 0.8503, 0.0745]], "relaxed_in": "r²SCAN+U (U = 2.3 eV on Co)", "starting_structure": "a calculated one, made by putting other elements into a structure from the Materials Project or the Crystallography Open Database and relaxing it with the learned potential PET-OMat"}, "ground_state": {"method": "r²SCAN+U", "program": "dft", "energy_above_hull_meV_per_atom": 2, "band_gap_eV": 3.54, "magnetic_order": "antiferromagnetic", "kind_of_order_is_decided_in_this_method": false}, "notes_on_the_results": {"notes": ["The remaining notes are on the crystal's structure and ground state.", "The crystal's structure is within 0.1 Å of space group Fm-3m.", "The crystal's relaxation began in space group Fm-3m with 15 atoms in the primitive cell, and didn't keep that symmetry.", "The magnetic order is undecided, since the lowest states are too close to rank with confidence. The spins lie 7.9 Å or more apart and hardly couple, so they would be paramagnetic at all but the lowest temperatures."]}, "run_times": {"this_property": ["HSE06 single point with band energies (30 atoms, 8 k-points, bands at 4 k-points, spin-polarised): 2.5 min on 16 vCPUs (Intel Xeon)."]}}